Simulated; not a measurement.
{"property": "segregation of a dopant, solute or vacancy to a planar fault", "host": "Ti", "host_structure": "hcp", "fault": "I2 stacking fault on (0 0 0 1)", "guest": "Sc on a site of Ti", "series": ["Guests on sites of Ti at the I2 stacking fault on (0 0 0 1) in hcp Ti"], "definition": "A segregation energy is that of the cell with the guest at a site, less that with it at the reference, 10.5 Å from the fault's middle. A negative one means that the fault binds the guest.", "method": "r²SCAN, with plane waves and PAW, in a fixed periodic cell of 120 sites, in which the faults lie 23 Å apart and the guest 10.2 Å from its images. The learned potential PET-MAD, which knows no charge, relaxed 15 starts, with the guest or its neighbours pushed off each site. r²SCAN relaxed every atom, from each ideal site, keeping each start's symmetry. The plane waves faded out smoothly about a cutoff of 360 eV, with Gaussian smearing of 0.2 eV, and energies are taken to zero width. It was relaxed on 3×3×1 k-points, and its energy is on 6×6×2. The DFT code's search for lower electronic states ran on each final structure, on the coarser mesh, and included magnetic ones. PBEsol and RPBE repeated the main sites as single points on r²SCAN's structures, at 330 and 330 eV. The structures were scaled by 0.989 for PBEsol and 1.011 for RPBE, which brings the pure host to that functional's own volume. There is no spin–orbit coupling, and no vibration or temperature. Neighbours are listed out to 3.51 Å, or to 1.22 times the nearest one's distance if that is more.", "known_errors": "No segregation energy has been checked directly. The changes that they imply in an intrinsic fault's energy missed their check against four measured alloys of Cu and Ag, with 5 to 10% of solute: all fell, as measured, but the median error was 75% (8 mJ/m²), and the three of Cu fell too far. Wider or longer cells, or denser k-meshes, moved the energies of ten substitutional solutes in nonmagnetic elemental metals by 0.005 eV (5%) on average, and at most by 0.02. Larger cells weren't tried in compounds. A search with three times the starts and no symmetry changed one of 13 cases drawn at random, none of them an interstitial, by over 0.01 eV. That was Ni in TiN, by 0.06, which can leave its site in several directions. A metal's expansion is an estimate, corrected by the finer mesh's stress and a guessed stiffness, and can differ by 0.05 Å from its relaxed structure's.", "segregation_energy_on_the_site_nearest_the_fault's_middle_eV": {"r2SCAN": 0.055, "PBEsol": 0.042, "RPBE": 0.048}, "agreement": "The methods agree on the sign. They span 0.013, or 27% of their mean size.", "lowest_site_near_the_fault": {"height_ang": -5.84, "segregation_energy_eV": {"r2SCAN": 0.003, "PBEsol": 0.005, "RPBE": 0.004}}, "sites": [{"height_ang": -1.17, "segregation_energy_eV": {"r2SCAN": 0.055, "PBEsol": 0.042, "RPBE": 0.048}, "r2SCAN": {"without_the_guest": {"stacking": "cubic", "neighbours_ang": "3 Ti at 2.888, 3 Ti at 2.895, 6 Ti at 2.936"}, "neighbours_ang": "3 Ti at 2.942, 6 Ti at 2.992, 3 Ti at 3.009", "move_off_the_site_ang": 0.06, "segregation_on_the_coarser_mesh_eV": 0.056}}, {"height_ang": -3.51, "segregation_energy_eV": {"r2SCAN": 0.031, "PBEsol": 0.029, "RPBE": 0.027}, "r2SCAN": {"without_the_guest": {"stacking": "hexagonal", "neighbours_ang": "3 Ti at 2.883, 3 Ti at 2.888, 6 Ti at 2.936"}, "neighbours_ang": "3 Ti at 2.927, 3 Ti at 2.970, 6 Ti at 2.983", "move_off_the_site_ang": 0.03, "segregation_on_the_coarser_mesh_eV": 0.033}}, {"height_ang": -5.84, "segregation_energy_eV": {"r2SCAN": 0.003, "PBEsol": 0.005, "RPBE": 0.004}, "r2SCAN": {"without_the_guest": {"stacking": "hexagonal", "neighbours_ang": "3 Ti at 2.868, 3 Ti at 2.883, 6 Ti at 2.936"}, "neighbours_ang": "6 Ti at 2.940, 6 Ti at 2.982", "move_off_the_site_ang": 0.02, "segregation_on_the_coarser_mesh_eV": 0.002}}, {"height_ang": -8.16, "segregation_energy_eV": {"r2SCAN": 0.011}, "r2SCAN": {"without_the_guest": {"stacking": "hexagonal", "neighbours_ang": "3 Ti at 2.868, 3 Ti at 2.876, 6 Ti at 2.936"}, "neighbours_ang": "6 Ti at 2.933, 6 Ti at 2.981", "move_off_the_site_ang": 0.01, "segregation_on_the_coarser_mesh_eV": 0.009}}, {"height_ang": -10.48, "role": "the reference", "stands_at_eV": 0.0, "r2SCAN": {"without_the_guest": {"stacking": "hexagonal", "neighbours_ang": "3 Ti at 2.871, 3 Ti at 2.876, 6 Ti at 2.936"}, "neighbours_ang": "3 Ti at 2.931, 3 Ti at 2.937, 6 Ti at 2.981", "move_off_the_site_ang": 0.0}}], "change_in_the_fault's_energy_for_each_percent_of_those_sites_mJ_per_m2": {"about": "It's an estimate for dilute guests spread at random, with no segregation. One part sums the energies on the 6 atomic planes of Ti nearest the fault, and is uncertain by about 1.4, from the reference alone. The other is from the fault's own stress, as each per cent changes the lattice by +0.107%, taken as alike along all axes.", "r2SCAN": 4.7, "its_parts": {"from_the_sites": 3.8, "from_the_lattice": 0.9}}, "relaxation_volume_at_the_reference_from_the_cell's_pressure_r2SCAN_ang3": 5.6, "clean_fault_r2SCAN": {"energy_mJ_per_m2": 343, "expansion_along_the_normal_ang": 0.08, "volume_for_each_site_ang3": 17.38}, "perfect_crystal_r2SCAN": {"space_group": "P6_3/mmc (194)", "unstrained_cell_to_which_the_indices_refer": {"a_ang": 2.936, "b_ang": 2.936, "c_ang": 4.639, "alpha": 90.0, "beta": 90.0, "gamma": 120.0}, "bulk_modulus_at_fixed_shape_and_sites_GPa": 117}, "structures_r2SCAN": {"about": "The atoms are those nearest the guest, in Å from it, with z along the fault's normal.", "cell_ang": [[8.808, -5.085, 0.0], [0.0, 10.17, 0.0], [-1.468, -0.848, 23.278]], "at_a_height_of_-1.17_ang": ["Sc 0.000 0.000 0.000", "Ti -1.550 -0.895 -2.336", "Ti 1.548 -0.895 -2.336", "Ti -0.001 1.788 -2.336", "Ti 1.497 2.589 0.070", "Ti 2.991 0.002 0.070", "Ti 1.493 -2.591 0.070", "Ti -1.498 2.589 0.070", "Ti -1.494 -2.592 0.070", "Ti -2.992 0.002 0.070", "Ti 1.497 0.865 2.463", "Ti 0.003 -1.728 2.463", "Ti -1.494 0.867 2.463", "Ti 2.887 1.667 -2.290", "Ti 0.000 -3.335 -2.290", "Ti -2.888 1.667 -2.290", "Ti -2.934 -1.694 2.404", "Ti 2.937 -1.692 2.403", "Ti 0.003 3.390 2.403", "Ti 0.000 0.000 -4.559", "Ti 2.907 -3.421 -2.294", "Ti 4.415 -0.808 -2.294", "Ti -1.509 4.228 -2.294", "Ti 1.508 4.228 -2.294", "Ti -1.470 -0.849 4.748", "Ti 1.474 -0.849 4.752", "Ti 0.002 1.701 4.752", "Ti 4.402 2.541 0.018", "Ti 0.000 -5.083 0.018", "Ti -4.402 2.541 0.018"], "at_the_reference": ["Sc 0.000 0.000 0.000", "Ti -1.520 -0.878 -2.347", "Ti 1.521 -0.878 -2.348", "Ti 0.000 1.756 -2.348", "Ti 1.521 -0.878 2.354", "Ti 0.000 1.756 2.354", "Ti -1.521 -0.878 2.355", "Ti 1.487 2.584 -0.001", "Ti 2.981 -0.004 -0.001", "Ti -1.494 -2.579 -0.001", "Ti 1.494 -2.579 -0.001", "Ti -2.981 -0.004 -0.001", "Ti -1.486 2.583 -0.001", "Ti 0.000 -3.368 -2.325", "Ti -2.917 1.684 -2.325", "Ti 2.917 1.684 -2.325", "Ti 2.916 1.684 2.331", "Ti 0.000 -3.367 2.331", "Ti -2.916 1.684 2.331", "Ti -0.001 0.000 4.598", "Ti 0.000 0.000 -4.602", "Ti 2.939 -3.403 -2.330", "Ti 4.417 -0.843 -2.330", "Ti -1.478 4.247 -2.330", "Ti 1.478 4.247 -2.330", "Ti -4.417 -0.843 2.335", "Ti -2.938 -3.404 2.335", "Ti 2.938 -3.404 2.335", "Ti -1.479 4.246 2.335", "Ti -4.403 -2.542 0.000"]}, "run_times": ["r²SCAN relaxation of the perfect crystal, in the DFT code (2 atoms): 17 s on 8 vCPUs (AMD EPYC).", "r²SCAN relaxation of a fault, with single points of it and of the perfect crystal, in the DFT code (10 atoms): 127 s on 16 vCPUs (AMD EPYC).", "a search of a guest's sites and forms on the learned potential PET-MAD (120 atoms): 35 s on 16 vCPUs (AMD EPYC).", "r²SCAN runs of the wide cell without a guest, in the DFT code, 2 runs (120 atoms): 144 to 194 s each on 16 vCPUs (AMD EPYC, Intel Xeon).", "r²SCAN relaxation and single point of a guest at one site, in the DFT code, 5 runs (120 atoms): 545 to 2,748 s each on 32 vCPUs (AMD EPYC, AMD EPYC 9755).", "PBEsol search for the perfect crystal's volume, in the DFT code (2 atoms): 5 s on 8 vCPUs (AMD EPYC).", "PBEsol single points on r²SCAN's structures, in the DFT code, 4 runs (120 atoms): 391 to 1,063 s each on 16 vCPUs (AMD EPYC, Intel Xeon, Intel Xeon 6975P-C).", "RPBE search for the perfect crystal's volume, in the DFT code (2 atoms): 7 s on 8 vCPUs (AMD EPYC).", "RPBE single points on r²SCAN's structures, in the DFT code, 4 runs (120 atoms): 584 to 1,189 s each on 16 vCPUs (AMD EPYC, Intel Xeon)."]}